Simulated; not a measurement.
{"formula": "Mg7Ni2Cu2", "space_group": "C2/m", "property": "optical response and colour of a metal", "method": {"name": "r²SCAN", "program": "dft", "known_error": "In our tests on 21 metals, its reflectance near 633 nm missed the measured one by 4 percentage points in the median, but by 19 to 28 in copper, TiN and AuAl₂, and in an earlier test by 38 in VN."}, "notes": ["The spectrum is that of independent particles, without local fields or spin–orbit coupling. The free electrons' damping isn't calculated, but taken as 0.1 eV. The transitions between bands are smeared by 0.1 eV, and their lifetimes, which would smooth peaks and dips, are left out.", "A reflectance is a flat surface's at normal incidence, and the colour is that of its mirror reflection in daylight. They and ε are means over polarisations. The film is free-standing and has that mean ε, and the sunlight is AM1.5G. The sphere is far smaller than the wavelength, and a value for a range is a mean over photon energy.", "The lowest plasmon is taken as the first energy at which ε₁ rises through zero with an ε₂ under 2, or under 5 if that zero is sharp. The strongest peak of energy loss can lie far higher. Over 8 eV ε₁ often grazes zero, so the plasmon can be many eV wide, and another zero could have counted. Its energy hasn't been tested against measurement."], "values": {"unscreened_plasma_energy_of_free_electrons_eV": 5.01, "least_unscreened_plasma_energy_over_polarisations_eV": 3.95, "polarisation_of_plasmon_and_onset": "in the direction in which the crystal conducts best", "lowest_plasmon_eV": 11.73, "interband_onset_eV": null, "reflectance_percent": {"450 nm": 69, "550 nm": 73, "633 nm": 72, "650 nm": 72}, "permittivity_at_633_nm": {"ε1": -17, "ε2": 22}, "interband_ε2": {"0.5 eV": 116, "0.75 eV": 47, "1 eV": 34, "1.25 eV": 31, "1.5 eV": 28, "2 eV": 21, "3 eV": 8.1, "5 eV": 2.9}, "plasmonic_quality_−ε1/ε2_at_633_nm": 0.76, "colour_CIELAB": {"L*": 88, "a*": -1, "b*": 3, "C*": 3}, "sunlight_absorbed_by_an_opaque_piece_percent": 27, "daylight_through_a_10_nm_film_percent": 22, "width_of_hyperbolic_range_eV": 0.0, "absorption_of_a_small_sphere_in_water_um2_per_um3": {"400 to 700 nm": 15, "700 to 1350 nm": 3.8}, "mean_interband_ε2_from_800_to_2500_nm": 43}, "structure": {"cell": {"a": 6.811, "b": 7.979, "c": 6.919, "beta": 104.63}, "sites": [["Mg", "2a", 0, 0, 0], ["Mg", "4i", 0.1755, 0, 0.433], ["Mg", "8j", 0.2117, 0.3053, 0.1993], ["Ni", "4h", 0, 0.3174, 0.5], ["Cu", "4i", 0.3943, 0, 0.1696]], "relaxed_in": "r²SCAN", "starting_structure": "a calculated one from the Alexandria database"}, "ground_state": {"method": "r²SCAN", "program": "dft", "energy_above_hull_meV_per_atom": 87, "magnetic_order": "none"}, "notes_on_the_results": {"notes": ["The free electrons' plasma energy is 5.01 eV (5.6 at 21° from c, 5.4 at 36° from a and 4.0 along b). The plasmon is given for light polarised in the direction in which the crystal conducts best. With the transitions between bands, the lowest plasmon lies at 11.73 eV, where that polarisation's ε₁ rises through zero and ε₂, with the free electrons' part, is 0.55.", "For light polarised in the direction in which the crystal conducts best, the ε₂ of the transitions between bands is already over 1 at 0.3 eV, the lowest energy that is looked at, so no onset is given. A clear window, in which it stays under 1 just above the plasmon, is looked for only where the plasmon lies under 5 eV.", "At 633 nm, depending on the polarisation, the reflectance runs from 70 to 74%, a contrast of 4 points.", "The absorption of a small sphere of it in water has no strong, clear peak between 0.5 and 5 eV, but rises to 172 μm² per μm³ by 5 eV. The sphere's plasmon needs ε₁ near −3.5 and a small ε₂."]}, "run_times": {"this_property": ["r²SCAN single point with independent-particle optics (11 atoms, 360 k-points, 180-point k-mesh for the optics, 139 bands, k·p interpolation between the k-points): 52 s on 16 vCPUs (Intel Xeon)."]}}